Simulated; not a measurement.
{"formula": "MnRh3Pt", "space_group": "P2_1/m", "property": "magnetic ground state among collinear orders", "method": {"name": "r²SCAN", "program": "dft", "known_error": "On metals of V to Ni other than oxides and halides in our tests, it told rightly whether a magnet has a net moment or is an antiferromagnet in 82 of 96, made strong magnets' net moments 14% too large on average, and gave moments to 13 of 22 that have no magnetic order. Its competing phases and elements may have used any of our builds. Put on one zero, their energies agreed within 0.13 meV per atom in nine of ten, but about one magnetic run in fifty ended in another state."}, "notes": ["The moments are spins alone, and a site's is that within a sphere whose radius is about 0.4 of its atom's shortest bond.", "A label such as Rh1 counts that element's sites, in the structure's order.", "The values with spin–orbit coupling rest on a further run, with no atom moved and the spins started along c. All the others leave it out.", "Plain r²SCAN's moments in the antiferromagnetic metals that we tested were about right where the measured ones are large, but 1 to 2 μB too high where those are about 2 μB or less. Plain r²SCAN also gives moments, small or large, to many metals that have no magnetic order."], "caution": "Some of these results are doubtful; see the notes after them.", "structure": {"cell": {"a": 6.015, "b": 3.85, "c": 6.067, "beta": 90.3}, "sites": [["Mn", "2e", 0.0534, 0.25, 0.3445], ["Rh", "2e", 0.2433, 0.25, 0.7537], ["Rh", "2e", 0.4512, 0.25, 0.1459], ["Rh", "2e", 0.8494, 0.25, 0.9567], ["Pt", "2e", 0.6603, 0.25, 0.5479]], "relaxed_in": "r²SCAN", "starting_structure": "a calculated one from the Alexandria database"}, "values": {"magnetic_order": "antiferromagnetic", "kind_of_order_is_decided_in_this_method": true, "net_moment_μB_per_formula_unit": 0.0, "site_moments_μB": {"Mn": [3.77, -3.77], "Rh1": [0.04, -0.04], "Rh2": [0.04, -0.04]}, "with_spin_orbit": {"sizes_of_spin_moments_μB": {"Mn": 3.76}}, "without_it_on_the_same_k_points": {"sizes_of_spin_moments_μB": {"Mn": 3.77}}, "list_of_orders": [{"order": "the ground state's order (spins opposed in all of the Mn–Mn pairs at 2.84 Å, all at 4.59 Å, none at 6.00 Å, all at 6.02 Å, none at 6.10 Å and all at 6.14 Å)", "energy_meV_per_magnetic_atom": -97}, {"order": "spins opposed in all of the Mn–Mn pairs at 2.84 Å, all at 4.59 Å, all at 6.00 Å, none at 6.02 Å, none at 6.10 Å and all at 6.14 Å", "energy_meV_per_magnetic_atom": -59}, {"order": "spins opposed in all of the Mn–Mn pairs at 2.84 Å, none at 4.59 Å, none at 6.00 Å, all at 6.02 Å, all at 6.10 Å and all at 6.14 Å", "energy_meV_per_magnetic_atom": -57}, {"order": "spins opposed in all of the Mn–Mn pairs at 2.84 Å, none at 4.59 Å, all at 6.00 Å, none at 6.02 Å, all at 6.10 Å and all at 6.14 Å", "energy_meV_per_magnetic_atom": -51}, {"order": "parallel spins", "energy_meV_per_magnetic_atom": 0}]}, "ground_state": {"method": "r²SCAN", "program": "dft", "energy_above_hull_meV_per_atom": 77}, "notes_on_the_results": {"notes": ["By their coarse meshes of k-points, the list's energies can be several meV off.", "Spins are opposed in all of the Mn–Mn pairs at 2.77 Å and in none at 3.85 Å. The spins form alternating (120) layers, 1.8 Å apart.", "This is the lowest state found from 13 collinear starts. The list's distances and energies, per Mn, are from rougher runs with fewer k-points, on the structure relaxed from parallel spins. With the two compared states relaxed and with the full k-points, this state lies 109 meV per Mn below parallel spins. The list leaves out further states, from −45 up."]}}